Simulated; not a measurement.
{"formula": "Y4Mg3Bi", "space_group": "R-3m", "property": "electric field gradients and quadrupole couplings", "method": {"name": "r²SCAN", "program": "dft", "known_error": "In our tests on 74 crystals, 83 quadrupole couplings of various elements lay typically 10% from the measured ones, and within 25% four times in five, though small ones can be far off."}, "notes": ["The gradients are for atoms at rest. Vzz is the tensor's principal value of largest size. A coupling is the size of eQVzz/h, for the isotope's tabulated quadrupole moment Q (Stone, IAEA, INDC(NDS)-0833, 2021, and for Bi arXiv:2503.19488). A site's number counts its element's sites in the structure's order. The gradients are calculated with harder PAW data than usual, which can change the gradients at elements other than Bi by about a tenth.", "Spin–orbit coupling is left out, which can move the gradients at and beside Bi. In our tests it moved some heavy elements' by next to nothing, and Bi's in Bi₂Se₃ by over half."], "caution": "Some of these results are doubtful; see the notes after them.", "values": {"sites": {"Y1": {"Vzz_1e21_V_per_m2": -1.96, "asymmetry": 0.0}, "Y2": {"Vzz_1e21_V_per_m2": 2.97, "asymmetry": 0.0}, "Mg1": {"Vzz_1e21_V_per_m2": 0.26, "asymmetry": 0.0, "isotope": "25Mg", "quadrupole_coupling_size_MHz": 1.23, "highest_NQR_line_MHz": 0.37}, "Mg2": {"Vzz_1e21_V_per_m2": 0.52, "asymmetry": 0.0, "isotope": "25Mg", "quadrupole_coupling_size_MHz": 2.53, "highest_NQR_line_MHz": 0.758}, "Bi": {"Vzz_1e21_V_per_m2": -6.26, "asymmetry": 0.0, "Vzz_axis": "along c (towards a neighbouring Y)", "isotope": "209Bi", "quadrupole_coupling_size_MHz": 63.9, "highest_NQR_line_MHz": 10.7}}}, "structure": {"cell": {"a": 5.378, "c": 26.33}, "sites": [["Y", "6c", 0, 0, 0.1245], ["Y", "6c", 0, 0, 0.3751], ["Mg", "3a", 0, 0, 0], ["Mg", "6c", 0, 0, 0.2557], ["Bi", "3b", 0, 0, 0.5]], "relaxed_in": "r²SCAN", "starting_structure": "a calculated one from the Alexandria database"}, "ground_state": {"method": "r²SCAN", "program": "dft", "energy_above_hull_meV_per_atom": 80, "magnetic_order": "none"}, "notes_on_the_results": {"notes": ["By Löwdin's projections, Bi's p orbital along the axis of Vzz holds 1.30 electrons, and the two across it 1.29 each on average. These counts move charge from anions to cations, so they compare only between sites with like neighbours, and to about 0.03 electron. In our tests an imbalance of under 0.2 electron followed the gradient poorly.", "At Y1, Y2, Mg1 and Mg2, a coarser mesh of k-points may change the gradient by up to a quarter, or by 0.04 × 10²¹ V/m² where it is small."]}, "run_times": {"this_property": ["r²SCAN single point with electric field gradients (8 atoms, 2,048 k-points, 800 eV cutoff): 27 s on 16 vCPUs (AMD EPYC).", "r²SCAN single point with electric field gradients (8 atoms, 864 k-points, 800 eV cutoff): 42 s on 4 vCPUs (AMD EPYC).", "r²SCAN single point (8 atoms, 500 k-points): 15 s on 4 vCPUs (AMD EPYC).", "Together these used 11 vCPU-minutes."]}}